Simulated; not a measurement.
{"formula": "Bi12SnO20", "space_group": "I23", "property": "point defect", "of": {"defect": "interstitial H"}, "method": {"name": "HSE06 supercell at one k-point, with the atoms held where r²SCAN left them after a search in PBEsol, and corrected for its size", "program": "VASP 6.6.1, with our DFT code for the band gap and the permittivities, and pydefect 0.10.1 for the correction", "known_error": "Hydrogen's levels were 0.09 eV from measured ones on average in eight semiconductors, though in wide gaps it came out deep where a shallow state is also seen."}, "notes": ["Charges from +1 to −1 were calculated, in a supercell of 66 atoms whose images lie 10.3 Å apart. There, at one mean-value k-point, away from Γ, VASP relaxed nine defect structures with PBEsol, and then, with r²SCAN, the best at each charge that the defect held. A relaxation stops, often at its first step in the second functional, once it is predicted to gain under 4 meV more in the first or 8 meV in the second, and that gain is counted. One that runs out of steps may have up to 50 meV left. The size correction (after Kumagai and Oba) uses a static permittivity of 39.", "Only its likeliest places were calculated, so a lower one may have been missed. Only the nearest neighbours are listed, so longer bonds may be left out.", "In such a compound of Bi, HSE06's gap may be too wide as well as too narrow, and the levels' depths err with it.", "The remaining notes are on the crystal's structure and ground state.", "With spin–orbit coupling a gap in r²SCAN is usually too narrow, so it needn't be nearer the real one than the gap without."], "caution": "The crystal's structure or ground state is in some doubt; see the notes after the results.", "structure": {"cell": {"a": 10.26}, "sites": [["Bi", "24f", 0.0153, 0.1767, 0.3198], ["Sn", "2a", 0, 0, 0], ["O", "8c", 0.1888, 0.1888, 0.1888], ["O", "8c", 0.3894, 0.3894, 0.3894], ["O", "24f", 0.0119, 0.3661, 0.7455]], "relaxed_in": "r²SCAN", "starting_structure": "a calculated one from the Materials Cloud three-dimensional crystals database, as copied in the data set Massive Atomic Diversity"}, "values": {"host_band_gap_eV": 3.52, "stable_charges": [1, -1], "transition_levels": [{"charges": "+1/-1", "above_valence_band_eV": 3.02, "below_conduction_band_eV": 0.49}]}, "ground_state": {"method": "r²SCAN", "program": "our DFT code", "energy_above_hull_meV_per_atom": 16, "magnetic_order": "none"}, "notes_on_the_results": {"notes": ["VASP then ran HSE06 on three of the defect's structures and on the perfect cell, with the atoms held. Those are the states that were stable in r²SCAN or might become so, and the hybrid hasn't tested any other charge. The valence-band top is the perfect cell's highest level, moved by r²SCAN's step from its k-point to the true top, and the gap of 3.5 eV is HSE06's by our DFT code. These values leave out spin–orbit coupling, which narrows the ground state's gap by 0.28 eV.", "As the Fermi level rises through the gap, the defect's charge goes from +1 to −1. (+1/−1) lies 3.02 eV above the valence-band top and 0.49 eV below the conduction-band bottom. It takes more than one electron at once (negative U), and there the charge 0 lies 0.49 eV higher by a hydrogen-like estimate.", "Counting from the valence-band top, the study from r²SCAN's energies, in the same gap, has (+1/−1) at 2.91 eV.", "At a charge of +1, it has 1 O at 0.98 Å. At a charge of −1, it has 4 Bi at 2.48 to 2.51 Å and 8 O at 2.90 to 2.95 Å.", "The remaining notes are on the crystal's structure and ground state.", "The ground state's band edges weren't searched for again with spin–orbit coupling, so its gap with that may be too wide.", "Without spin–orbit coupling, a wide gap in r²SCAN of an oxide of Bi is typically within about 10% of the measured edge of absorption."]}, "run_times": {"this_property": ["Our DFT code, r²SCAN single point (33 atoms, 5×5×5 k-mesh): 16 s on 16 vCPUs (AMD EPYC).", "Our DFT code, HSE06 single point with band energies (33 atoms, 3×3×3 k-mesh, bands at 1 k-point): 96 s on 16 vCPUs (AMD EPYC).", "Our DFT code, r²SCAN single point with band energies (33 atoms, 32 k-points, bands at 4 k-points): 24 s on 4 vCPUs (AMD EPYC).", "Our DFT code, r²SCAN DFPT Γ-point phonons, permittivity and Born charges with their ground state (33 atoms, 3×3×3 k-mesh, further k-points of its own for the field's response): 2.4 min on 16 vCPUs (AMD EPYC).", "pydefect, finite-size charge corrections, 17 runs: 2 to 3 s each on 4 vCPUs, summing to 45 s.", "Its runs, timed or not, include those on the perfect crystal, and the semilocal search for the defect's structures."]}}